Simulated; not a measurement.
{"formula": "Tl4Ta2S11", "space_group": "P-1", "property": "relaxed structure and ground state", "method": {"name": "r²SCAN", "program": "VASP 6.6.1", "in_general": "The crystal is relaxed with density functional theory in VASP, a plane-wave PAW code, using r²SCAN, a meta-GGA functional, with spin. DFT starts from a learned potential's guess (PET-MAD or PET-OMat) where that lies near the starting structure, and from the starting structure too where the guess goes far. A few collinear magnetic orders are tried wherever a moment survives, and the relaxation keeps the starting symmetry unless such an order lowers it. All this is at 0 K, for perfectly ordered crystals, without zero-point energy, spin–orbit coupling, a Hubbard U or long-range dispersion forces. VASP gives the energies, forces and stresses, and our own optimiser moves the atoms and the cell, with the stress corrected for the finite cutoff.", "caveats": ["Spin–orbit coupling, which is left out, may narrow this gap. In our tests on 202 insulators with thallium, pooled over methods from PBE and r²SCAN to hybrids and G₀W₀, it took 0.15 eV off the gap in the median, and up to 1.0."]}, "structure": {"cell": {"a": 7.974, "b": 9.015, "c": 13.342, "alpha": 72.22, "beta": 89.09, "gamma": 85.26}, "sites": [["Tl", "2i", 0.0009, 0.2739, 0.3849], ["Tl", "2i", 0.2575, 0.582, 0.9149], ["Tl", "2i", 0.2845, 0.0339, 0.928], ["Tl", "2i", 0.4416, 0.2379, 0.5243], ["Ta", "2i", 0.1631, 0.8892, 0.3094], ["Ta", "2i", 0.3755, 0.6358, 0.1955], ["S", "2i", 0.0234, 0.3171, 0.6177], ["S", "2i", 0.0909, 0.9314, 0.7514], ["S", "2i", 0.1048, 0.5688, 0.1493], ["S", "2i", 0.1097, 0.8064, 0.1292], ["S", "2i", 0.1307, 0.137, 0.1685], ["S", "2i", 0.2273, 0.9572, 0.4551], ["S", "2i", 0.2283, 0.6013, 0.3883], ["S", "2i", 0.395, 0.5112, 0.6863], ["S", "2i", 0.4541, 0.3546, 0.2549], ["S", "2i", 0.4552, 0.8667, 0.2451], ["S", "2i", 0.4934, 0.2946, 0.965]], "relaxed_in": "r²SCAN", "starting_structure": "a measured one from the Crystallography Open Database", "before_relaxation": {"space_group": "P-1", "cell": {"a": 7.837, "b": 8.902, "c": 13.176, "alpha": 72.69, "beta": 88.74, "gamma": 85.67}, "sites": [["Tl", "2i", 0.0016, 0.2809, 0.382], ["Tl", "2i", 0.249, 0.5836, 0.9148], ["Tl", "2i", 0.2805, 0.0342, 0.9317], ["Tl", "2i", 0.4362, 0.2377, 0.5264], ["Ta", "2i", 0.1626, 0.8912, 0.3095], ["Ta", "2i", 0.3792, 0.6347, 0.1955], ["S", "2i", 0.027, 0.3195, 0.6167], ["S", "2i", 0.0966, 0.9327, 0.7501], ["S", "2i", 0.104, 0.5601, 0.1519], ["S", "2i", 0.107, 0.8018, 0.13], ["S", "2i", 0.1286, 0.1423, 0.1677], ["S", "2i", 0.2274, 0.9607, 0.4554], ["S", "2i", 0.2299, 0.5995, 0.3903], ["S", "2i", 0.3858, 0.5087, 0.6865], ["S", "2i", 0.4588, 0.3504, 0.2578], ["S", "2i", 0.4595, 0.8722, 0.243], ["S", "2i", 0.4888, 0.2976, 0.967]]}}, "values": {"volume_Å3_per_atom": 26.77, "density_g_per_cm3": 5.59, "formation_energy_eV_per_atom": -0.681, "cohesive_energy_eV_per_atom": 3.99, "band_gap_eV": 1.7, "least_direct_gap_eV": 1.75, "magnetic_order": "none"}, "measured": ["Measured at an unlisted temperature: a = 7.837 Å, b = 8.902 Å, c = 13.176 Å, α = 72.69°, β = 88.74° and γ = 85.67° (Teske and Bensch, Zeitschrift für anorganische und allgemeine Chemie 627, 385, 2001; COD 1535383). The relaxed volume is 4.0% larger. In the measured cell, the relaxed fractional coordinates put every atom within 0.08 Å of its measured place."], "notes_on_the_results": {"notes": ["Relaxed Tl₄Ta₂S₁₁: space group P-1, 34 atoms in the primitive cell, 26.77 Å³ per atom, 5.59 g/cm³", "Neighbours: Tl1 and Tl4 have 9 S at 3.02 to 3.74 Å [more S from 3.91 Å]. Tl2 has 7 S at 2.98 to 3.52 Å [1 more S at 3.79 Å]. Tl3 has 6 S at 3.06 to 3.35 Å [1 more S at 3.76 Å]. Ta1 and Ta2 have 7 S at 2.29 to 2.77 Å [distorted TaS₇ pentagonal bipyramid]. S1, S3 and S8 have 1 S at 2.07 to 2.09 Å, 1 Ta at 2.43 to 2.45 Å (S–S–Ta 65 to 67°) and 3 Tl at 3.26 to 3.67 Å. S2 has 1 S at 2.09 Å, 1 Ta at 2.47 Å (S–S–Ta 64°) and 3 Tl (1 at 3.10, 1 at 3.24 and 1 at 3.41 Å). S4 has 1 S at 2.08 Å, 2 Ta at 2.52 and 2.77 Å and 2 Tl at 3.22 and 3.35 Å. S5 has 1 S at 2.09 Å, 1 Ta at 2.44 Å (S–S–Ta 66°) and 1 Tl at 3.58 Å. S6 and S11 have 1 Ta at 2.29 to 2.30 Å and 4 Tl at 2.98 to 3.52 Å. S7 has 1 S at 2.07 Å, 2 Ta at 2.50 and 2.75 Å and 3 Tl (1 at 3.49, 1 at 3.53 and 1 at 3.60 Å). S9 has 1 S at 2.09 Å, 1 Ta at 2.44 Å (S–S–Ta 65°) and 2 Tl at 3.16 and 3.42 Å. S10 has 2 Ta at 2.48 and 2.50 Å (87° apart) and 2 Tl at 3.04 and 3.06 Å. The shortest Ta–Ta distance is 3.43 Å, Tl–Ta 3.77 Å and Tl–Tl 3.88 Å.", "Formation energy: −0.681 eV per atom, from hcp Tl (space group P6_3/mmc), bcc Ta (space group Im-3m) and orthorhombic S₈ (space group Fddd).", "Magnetism: no moments survive from a start with parallel spins.", "Band gap (r²SCAN): 1.70 eV, indirect, from a point near k = (−0.16, 0.2, 0.06) to the zone-boundary point k = (0, 0, 0.5). The least direct gap is 1.75 eV, at a point near k = (0.17, −0.21, 0). Spin–orbit coupling, which is left out, may narrow this gap. In our tests on 202 insulators with thallium, pooled over methods from PBE and r²SCAN to hybrids and G₀W₀, it took 0.15 eV off the gap in the median, and up to 1.0. Here k is in the reciprocal axes of the conventional cell."]}, "run_times": {"this_calculation": ["The learned potential PET-MAD, first guess at the structure, which DFT may not use (34 atoms): 15 s on 4 vCPUs (Intel Xeon).", "VASP, r²SCAN single point (34 atoms, 8 k-points, spin-polarised, light settings): 9.2 min on 16 vCPUs (Intel Xeon).", "The learned potential PET-OMat, finite-difference Hessian to precondition DFT's relaxation, 2 runs (34 atoms): 12 to 17 s each on 4 vCPUs (Intel Xeon).", "VASP, r²SCAN relaxation (34 atoms, 8 k-points, 5 steps): 34 min on 16 vCPUs (AMD EPYC).", "VASP, r²SCAN relaxation (34 atoms, 24 k-points, 3 steps): 18 min on 32 vCPUs (AMD EPYC).", "VASP, r²SCAN single point with band energies (34 atoms, 18 k-points, bands at 150 k-points): 75 min on 16 vCPUs (Intel Xeon).", "Together these used 41 vCPU-hours."]}}